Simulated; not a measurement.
{"formula": "Pr6Fe13Sb", "space_group": "I4/mcm", "property": "magnetic ground state among collinear orders", "method": {"name": "r²SCAN", "program": "our DFT code", "known_error": "On metals of V to Ni other than oxides and halides in our tests, it told rightly whether a magnet has a net moment or is an antiferromagnet in 82 of 96, made strong magnets' net moments 14% too large on average, and gave moments to 13 of 22 that have no magnetic order. Its competing phases and elements may have used any of our builds. Put on one zero, their energies agreed within 0.13 meV per atom in nine of ten, but about one magnetic run in fifty ended in another state."}, "notes": ["The moments are spins alone, and a site's is that within a sphere whose radius is about 0.4 of its atom's shortest bond.", "A label such as Pr1 counts that element's sites, in the structure's order.", "Pr is calculated as trivalent, with its 4f electrons held in the core, so their moment and levels are left out. Its PAW file is pslibrary's, regenerated with an added f projector that was set by agreement with VASP.", "r²SCAN puts the magnetic metals Cr, Fe and Co too low in energy beside many of their compounds, so one that has been made can seem unstable, most of all where that element is among its competing phases.", "Plain r²SCAN's moments in the antiferromagnetic metals that we tested were about right where the measured ones are large, but 1 to 2 μB too high where those are about 2 μB or less. Plain r²SCAN also gives moments, small or large, to many metals that have no magnetic order.", "It has no run with spin–orbit coupling, since our DFT code can't add it with our PAW files that hold 4f electrons in the core, and we run VASP with it for magnetic cells of at most 48 atoms, where this one has 80."], "caution": "Some of these results are doubtful; see the notes after them.", "values": {"magnetic_order_without_4f_moments": "antiferromagnetic", "kind_of_order_is_decided_in_this_method": true, "net_moment_without_4f_moments_μB_per_formula_unit": 0.0, "site_moments_without_4f_moments_μB": {"Pr1": [0.38, -0.38], "Pr2": [0.3, -0.3], "Fe1": [2.53, -2.53], "Fe2": [2.78, -2.78], "Fe3": [2.93, -2.93], "Fe4": [2.77, -2.77]}, "list_of_orders": [{"order": "the ground state's order (spins opposed in none of the Fe1–Fe2 pairs at 2.44 Å, none of the Fe1–Fe4 pairs at 2.46 Å, none of the Fe2–Fe4 pairs at 2.50 Å, none of the Fe3–Fe4 pairs at 2.54 Å and all of the Fe3–Fe3 pairs at 7.78 Å)", "energy_meV_per_magnetic_atom": -3.8}, {"order": "parallel spins", "energy_meV_per_magnetic_atom": 0}, {"order": "spins opposed in none of the Fe1–Fe2 pairs at 2.44 Å, none of the Fe1–Fe4 pairs at 2.46 Å, all of the Fe2–Fe4 pairs at 2.50 Å, all of the Fe3–Fe4 pairs at 2.54 Å and all of the Fe3–Fe3 pairs at 7.78 Å", "energy_meV_per_magnetic_atom": 171}, {"order": "spins opposed in all of the Fe1–Fe2 pairs at 2.44 Å, none of the Fe1–Fe4 pairs at 2.46 Å, none of the Fe2–Fe4 pairs at 2.50 Å, all of the Fe3–Fe4 pairs at 2.54 Å and none of the Fe3–Fe3 pairs at 7.78 Å", "energy_meV_per_magnetic_atom": 250}]}, "structure": {"cell": {"a": 8.167, "c": 23.648}, "sites": [["Pr", "8f", 0, 0, 0.1056], ["Pr", "16l", 0.1627, 0.6627, 0.1872], ["Fe", "4d", 0, 0.5, 0], ["Fe", "16k", 0.0672, 0.2093, 0], ["Fe", "16l", 0.1121, 0.6121, 0.4076], ["Fe", "16l", 0.1781, 0.6781, 0.0577], ["Sb", "4a", 0, 0, 0.25]], "relaxed_in": "r²SCAN", "starting_structure": "a calculated one from the Materials Project"}, "ground_state": {"method": "r²SCAN", "program": "our DFT code", "energy_above_hull_meV_per_atom": 27}, "notes_on_the_results": {"notes": ["By their coarse meshes of k-points, the list's energies can be several meV off.", "Spins are parallel out to 7.64 Å, and opposed in all of the Fe3–Fe3 pairs at 7.68 Å and in none of the Fe2–Fe3 pairs at 7.78 Å.", "This is the lowest state found from 32 collinear starts. The list's distances and energies, per Fe, are from rougher runs with fewer k-points, on the structure relaxed from parallel spins. With the two compared states relaxed and with the full k-points, this state lies 4.7 meV per Fe below parallel spins. The list leaves out further states, from +220 up."]}}